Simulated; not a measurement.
{"formula": "La2TiCo16", "space_group": "R3m", "property": "electric field gradients and quadrupole couplings", "method": {"name": "r²SCAN", "program": "dft", "known_error": "In our tests on 74 crystals, none a known magnet or with a U, 83 quadrupole couplings lay typically 10% from the measured ones, but small ones can be far off, and in four salts with nearly degenerate d orbitals Fe's Mössbauer splittings were mostly 1.6 to 3 times too large."}, "notes": ["The gradients are for atoms at rest. Vzz is the tensor's principal value of largest size. A coupling is the size of eQVzz/h, for the isotope's tabulated quadrupole moment Q (Stone, IAEA, INDC(NDS)-0833, 2021). A site's number counts its element's sites in the structure's order.", "The gradients are those of the magnetic state, whose order, uneven filling of the orbitals or slight distortion can give a site a gradient or an asymmetry that the structure's symmetry forbids. Where it makes a site's atoms differ, the largest is given. An NQR line leaves out the hyperfine field of that order, which would split it.", "The remaining notes are on the crystal's structure and ground state.", "r²SCAN puts the magnetic metals Cr, Fe and Co too low in energy beside many of their compounds, so one that has been made can seem unstable, most of all where that element is among its competing phases.", "r²SCAN can give a metal moments that are too large, or that the real one lacks, and can choose the wrong order."], "caution": "Some of these results are doubtful; see the notes after them.", "structure": {"cell": {"a": 8.454, "c": 12.324}, "sites": [["La", "3a", 0, 0, 0], ["La", "3a", 0, 0, 0.3001], ["Ti", "3a", 0, 0, 0.5598], ["Co", "3a", 0, 0, 0.7544], ["Co", "9b", 0.1613, 0.8387, 0.8261], ["Co", "9b", 0.1692, 0.8308, 0.4873], ["Co", "9b", 0.1695, 0.8305, 0.1414], ["Co", "18c", 0.0005, 0.2858, 0.6547]], "relaxed_in": "r²SCAN", "starting_structure": "a calculated one from the Materials Project"}, "values": {"sites": {"La1": {"Vzz_1e21_V_per_m2": 6.99, "asymmetry": 0.0, "isotope": "139La", "quadrupole_coupling_size_MHz": 34.8, "highest_NQR_line_MHz": 7.46}, "La2": {"Vzz_1e21_V_per_m2": 10.6, "asymmetry": 0.0, "isotope": "139La", "quadrupole_coupling_size_MHz": 52.8, "highest_NQR_line_MHz": 11.3}, "Ti": {"Vzz_1e21_V_per_m2": 4.07, "asymmetry": 0.0, "isotope": "49Ti", "quadrupole_coupling_size_MHz": 24.3, "highest_NQR_line_MHz": 5.21}, "Co1": {"Vzz_1e21_V_per_m2": 6.89, "asymmetry": 0.0, "Vzz_axis": "along c (towards a neighbouring Ti)", "isotope": "59Co", "quadrupole_coupling_size_MHz": 70.0, "highest_NQR_line_MHz": 15.0}, "Co2": {"Vzz_1e21_V_per_m2": -7.64, "asymmetry": 0.62, "Vzz_axis": "at right angles to c", "isotope": "59Co", "quadrupole_coupling_size_MHz": 77.5, "highest_NQR_line_MHz": 15.9}, "Co3": {"Vzz_1e21_V_per_m2": 6.23, "asymmetry": 0.68, "Vzz_axis": "at 65° to its shortest bond (to Co)", "isotope": "59Co", "quadrupole_coupling_size_MHz": 63.3, "highest_NQR_line_MHz": 12.9}, "Co4": {"Vzz_1e21_V_per_m2": -3.08, "asymmetry": 0.83, "Vzz_axis": "at right angles to c", "isotope": "59Co", "quadrupole_coupling_size_MHz": 31.3, "highest_NQR_line_MHz": 6.21}, "Co5": {"Vzz_1e21_V_per_m2": -3.18, "asymmetry": 0.65, "Vzz_axis": "at 31° to its shortest bond (to Co)", "isotope": "59Co", "quadrupole_coupling_size_MHz": 32.3, "highest_NQR_line_MHz": 6.62}}}, "ground_state": {"method": "r²SCAN", "program": "dft", "energy_above_hull_meV_per_atom": 29, "magnetic_order": "ferrimagnetic"}, "notes_on_the_results": {"notes": ["By Löwdin's projections, Co1's d orbitals hold 7.80 electrons, and dxy + dx²−y² − (dxz + dyz)/2 − dz² is +0.05, with z along the axis of Vzz; Co2's d orbitals hold 7.73 electrons, and dxy + dx²−y² − (dxz + dyz)/2 − dz² is −0.11, with z along the axis of Vzz; Co3's d orbitals hold 7.77 electrons, and dxy + dx²−y² − (dxz + dyz)/2 − dz² is +0.07, with z along the axis of Vzz. These counts move charge from anions to cations, so they compare only between sites with like neighbours, and to about 0.03 electron. A positive imbalance makes Vzz more positive, but uneven p orbitals, which aren't counted, often outweigh it.", "At La1, La2 and Ti, a coarser mesh of k-points may change the gradient by up to a quarter, or by 0.04 × 10²¹ V/m² where it is small.", "Where the asymmetry is near 1, Vzz's sign and axis say little."]}, "run_times": {"this_property": ["r²SCAN single point with electric field gradients, 2 runs (19 atoms, spin-polarised): 2.4 min (400 k-points) and 3.7 min (864 k-points) on 16 vCPUs (AMD EPYC).", "r²SCAN single point (19 atoms, 400 k-points, spin-polarised): 3.5 min on 16 vCPUs (Intel Xeon).", "Together these used 2.6 vCPU-hours."]}}